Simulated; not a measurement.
{"formula": "La2Hf2O7", "space_group": "Fd-3m", "property": "point defect", "of": {"defect": "interstitial Hf"}, "method": {"name": "DD-RSH-CAM supercell at one k-point, with the atoms held where r²SCAN left them after a search in PBEsol, and corrected for its size", "program": "VASP 6.6.1, with our DFT code for the band gap and the permittivities, and pydefect 0.10.1 for the correction", "known_error": "This sort of defect wasn't checked systematically, but donors' levels deeper than 0.1 eV were 0.4 eV from measured ones on average, and anion vacancies' 0.2 eV."}, "notes": ["Each charge's spin was chosen in PBEsol, at a k-point that splits degenerate levels, so a higher one may be the true one. Only its likeliest places were calculated, so a lower one may have been missed. Only the nearest neighbours are listed, so longer bonds may be left out.", "The remaining notes are on the crystal's structure and ground state.", "The gap in r²SCAN is typically 20 to 30% too narrow, by our tests."], "caution": "Some of these results are doubtful; see the notes after them.", "values": {"host_band_gap_eV": 7.2, "stable_charges": null, "transition_levels": [{"charges": "+4/+3", "above_valence_band_eV": 4.97, "below_conduction_band_eV": 2.23}, {"charges": "+3/+2", "above_valence_band_eV": 5.03, "below_conduction_band_eV": 2.17}, {"charges": "+2/-2", "above_valence_band_eV": 5.72, "below_conduction_band_eV": 1.48}, {"charges": "-2/-4", "above_valence_band_eV": null, "below_conduction_band_eV": null}]}, "structure": {"origin_choice": 2, "cell": {"a": 10.773}, "sites": [["La", "16c", 0, 0, 0], ["Hf", "16d", 0.5, 0.5, 0.5], ["O", "8a", 0.125, 0.125, 0.125], ["O", "48f", 0.42, 0.125, 0.125]], "relaxed_in": "r²SCAN", "starting_structure": "a calculated one from the Materials Project"}, "ground_state": {"method": "r²SCAN", "program": "our DFT code", "energy_above_hull_meV_per_atom": 0, "magnetic_order": "none"}, "notes_on_the_results": {"notes": ["Charges from +4 to −4 were calculated, in a supercell of 88 atoms whose images lie 10.8 Å apart. There, at one mean-value k-point, away from Γ, VASP relaxed 21 defect structures with PBEsol, and then, with r²SCAN, the best at each charge that the defect held. A relaxation stops, often at its first step in the second functional, once it is predicted to gain under 4 meV more in the first or 8 meV in the second, and that gain is counted. One that runs out of steps may have up to 50 meV left. The size correction (after Kumagai and Oba) uses a static permittivity of 27.", "VASP then ran DD-RSH-CAM on nine of the defect's structures and on the perfect cell, with the atoms held. Those are the states that were stable in r²SCAN or might become so, and the hybrid hasn't tested any other charge. The valence-band top is the perfect cell's highest level, moved by r²SCAN's step from its k-point to the true top, and the gap of 7.2 eV is DD-RSH-CAM's by our DFT code. These values leave out spin–orbit coupling, which narrows the ground state's gap by 0.06 eV. DD-RSH-CAM's share of exact exchange falls from 100% at short range to 23% at long range, which is the inverse of the crystal's electronic permittivity, and is half way between at 0.3 Å. Where a band edge is made of d levels whose shell isn't full, DD-RSH-CAM's gap can be far too wide: by 1 to 3 eV in the monoxides from MnO to NiO (Liu et al., 2020, J. Phys.: Condens. Matter 32, 015502). In our tests it is 0.7 eV too wide in TiO₂, whose shell is empty, and in LiCoO₂, whose cobalt has no moment, it is 6.5 eV where HSE06 gives 4.2.", "The study in r²SCAN has these doubts. At a charge of −4, but for the move of the conduction-band bottom to HSE06's, electrons are bound hardly more deeply than in the perfect crystal, if at all, and may lie on the host. So that charge isn't counted. Whether a charge more negative than −2 is stable isn't known, since that turns on an energy that this method can't give. The hybrid ran only on its structures, so a level beside a charge of −4 isn't settled here either.", "As the Fermi level rises through the gap, the defect's charge seems to go from +4 to +3, then +2, then −2, then −4. (+4/+3) lies 4.97 eV above the valence-band top and 2.23 eV below the conduction-band bottom. (+3/+2) lies 5.03 eV above the valence-band top and 2.17 eV below the conduction-band bottom. (+2/−2) lies 5.72 eV above the valence-band top and 1.48 eV below the conduction-band bottom. It takes more than one electron at once (negative U), and there the charge +1 lies 0.17 eV higher, 0 lies 0.01 eV higher and −1 lies 0.22 eV higher. (−2/−4) isn't settled, and came out 5.99 eV above the valence-band top and 1.21 eV below the conduction-band bottom. It takes more than one electron at once (negative U), and there the charge −3 lies 0.16 eV higher.", "Counting from the valence-band top, the study from r²SCAN's energies, in HSE06's gap of 6.0 eV, has (+4/+3) at 4.07 eV; (+3/+2) at 4.10 eV; (+2/−2) at 4.79 eV; (−2/−4) at 5.04 eV. That puts (+4/+3) 1.91 eV, (+3/+2) 1.88 eV, (+2/−2) 1.19 eV and (−2/−4) 0.94 eV below HSE06's conduction-band bottom. Not all of that study's levels are settled.", "At a charge of +4, it has 7 O at 2.02 to 2.40 Å. At a charge of +3, with one unpaired electron and 58% of the atoms' spin on one Hf, it has 7 O at 2.07 to 2.45 Å. At a charge of +2, with two unpaired electrons and 55% of the atoms' spin on one Hf, it has 7 O at 2.12 to 2.44 Å. At a charge of −2, it has 6 O at 2.05 to 2.14 Å. At a charge of −4, it has 6 O at 2.10 Å.", "Where Hf has a partly filled d or f shell, its levels are less sure, since its structures and spins are r²SCAN's, and a hybrid too can misplace such a shell. Much of the conduction-band bottom lies on La, whose 4f levels r²SCAN misplaces, so the defect's levels are less sure than usual.", "The charge +3 is stable by only 0.03 eV, which is within this method's error, so it may not be stable at all.", "The remaining notes are on the crystal's structure and ground state.", "Learned potentials relaxed some other structures of this formula and put them higher, and DFT didn't calculate them, so one may still be lower."]}, "run_times": {"this_property": ["Our DFT code, r²SCAN DFPT permittivity and Born charges with their ground state (22 atoms, 3×3×3 k-mesh, further k-points of its own for the field's response): 11 s on 16 vCPUs (AMD EPYC).", "Our DFT code, RPA@r²SCAN dielectric matrix at one q-point with its ground state (22 atoms, 1 k-point, 1,304 empty bands, 150 eV screening cutoff): 25 s on 16 vCPUs (AMD EPYC).", "Our DFT code, DD-RSH-CAM single point (22 atoms, 16 k-points): 41 s on 16 vCPUs (AMD EPYC).", "Our DFT code, DD-RSH-CAM's screened stand-in single point with band energies (22 atoms, 16 k-points, bands at 1 k-point): 65 s on 16 vCPUs (AMD EPYC).", "Our DFT code, HSE06 single point with band energies (22 atoms, 16 k-points, bands at 1 k-point): 55 s on 16 vCPUs (AMD EPYC).", "Our DFT code, r²SCAN single point with band energies (22 atoms, 4×4×4 k-mesh, bands at 4 k-points): 9 s on 4 vCPUs (AMD EPYC).", "Our DFT code, r²SCAN DFPT Γ-point phonons, permittivity and Born charges with their ground state (22 atoms, 3×3×3 k-mesh, further k-points of its own for the field's response): 45 s on 16 vCPUs (AMD EPYC).", "pydefect, finite-size charge corrections, 35 runs: 2 to 4 s each on 4 vCPUs, summing to 81 s.", "Its runs, timed or not, include those on the perfect crystal, and the semilocal search for the defect's structures."]}}